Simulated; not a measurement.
{"formula": "CsBr", "space_group": "Fm-3m", "property": "spin–orbit splittings at the band edges", "method": {"name": "r²SCAN with spin–orbit coupling", "program": "dft", "known_error": "In our tests on 11 semiconductors with no atom heavier than tellurium, r²SCAN's split-off energies were typically 5% under the measured ones (in Carrier and Wei, arXiv:cond-mat/0403409), while its gaps are usually too narrow, and its spin splittings have had only one test against measurement (Sakano et al., arXiv:1205.3005)."}, "notes": ["The bands, and so the gap, were made self-consistent with spin–orbit coupling, with no atom moved.", "The crystal has an inversion, which with time reversal keeps every level twofold, so no band's spins are split.", "The remaining notes are on the crystal's structure and ground state.", "The gap of a halide in r²SCAN+rVV10 is typically 25 to 35% too narrow, by our tests."], "values": {"r²SCAN_gap_without_the_coupling_eV": 5.01, "r²SCAN_gap_with_the_coupling_eV": 4.84, "valence_top_at": "X", "conduction_bottom_at": "Γ", "valence_split_off_energy_eV": 0.51, "valence_spin_splitting_meV": 0, "valence_spin_splitting_coefficient_α_eV_Å": 0, "conduction_spin_splitting_meV": 0, "conduction_spin_splitting_coefficient_α_eV_Å": 0}, "measured": ["Measured on CsBr (Pm-3m): band gap 7.3 eV.", "Measured on CsBr (CsCl type, Pm-3m): band gap 7.3 eV (mostly low-temperature values)."], "structure": {"cell": {"a": 7.223}, "sites": [["Cs", "4a", 0, 0, 0], ["Br", "4b", 0.5, 0.5, 0.5]], "relaxed_in": "r²SCAN+rVV10", "starting_structure": "a calculated one from the Materials Project"}, "ground_state": {"method": "r²SCAN+rVV10", "program": "dft", "energy_above_hull_meV_per_atom": 42, "magnetic_order": "none"}, "notes_on_the_results": {"notes": ["Without the coupling, the valence edge at Γ is a threefold level. With it, the edge there is fourfold, counting spins, and a twofold level lies 506 meV lower, which is the split-off energy.", "Without the coupling, the conduction edge isn't a threefold level that lies clear of the other bands, so it gets no split-off energy.", "The remaining notes are on the crystal's structure and ground state.", "The crystal lies 42 meV per atom above another structure of this formula, a measured one (COD 9008788) in space group Pm-3m."]}, "run_times": {"this_property": ["r²SCAN single point, 2 runs (2 atoms): 5 s (5×5×5 k-mesh) and 5 s (432 k-points) on 4 vCPUs (AMD EPYC).", "r²SCAN single point with band energies, 2 runs (2 atoms, 5×5×5 k-mesh): 3 s (bands at 5 k-points) and 8 s (bands at 29 k-points) on 4 vCPUs (AMD EPYC).", "r²SCAN+SOC single point with band energies (2 atoms, 5×5×5 k-mesh, with a search for the band edges over many further k-points): 7 s on 4 vCPUs (AMD EPYC).", "Together these used 1.9 vCPU-minutes."]}}